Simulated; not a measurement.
{"formula": "Sr6CoRu2O12", "space_group": "C2/m", "property": "phonon spectrum", "method": {"name": "harmonic phonons by finite displacements in r²SCAN+U", "program": "The DFT code for the forces and phonopy 4.13 for the interpolation, with our own scripts for the force constants and sums", "known_error": "In our tests of r²SCAN on magnetic insulators, mostly with a U, the highest optical frequency at Γ, without any longitudinal shift, was typically 1% from the measured one and at worst 35% (17 crystals), and the entropy, which lacks the spins' part, up to 22% too low (4)."}, "notes": ["The force constants are from frozen waves at 6 distinct wavevectors, on a superlattice that is at least 11 Å across.", "The LO–TO splitting is from Born charges and ε∞ found by perturbation theory with PBEsol+U, on the crystal as relaxed in PBEsol+U, with a U of 3.32 eV on Co and 3.5 eV on Ru, so the longitudinal modes and the highest frequency are less sure than the rest.", "The optical frequencies at Γ are without the shift of the longitudinal modes.", "The sums over the modes are given whether or not the crystal survives to each temperature, and leave out anharmonicity, thermal expansion and the spins' part.", "An instability between the calculated wavevectors could be missed, as could a weak one to a uniform strain.", "The Debye temperature is that of a Debye spectrum with the same mean frequency, and can lie far from the usual one, which rests on the sound waves.", "The dispersion's lines are in the reciprocal axes of the conventional cell, and run from Γ up to the wave that doubles the primitive cell. A point with * is interpolated, which is least sure for the lowest branches, and can make a real mode imaginary. At ζ = 0 the longitudinal modes have their shift for that direction.", "Wavevectors q are in the reciprocal axes of the conventional cell.", "The remaining notes are on the crystal's structure and ground state.", "r²SCAN+U can choose the wrong magnetic order, or give one to a crystal that really has none."], "caution": "The crystal's structure or ground state is in some doubt; see the notes after the results.", "structure": {"cell": {"a": 16.597, "b": 5.543, "c": 6.872, "beta": 113.74}, "sites": [["Sr", "4i", 0.1128, 0, 0.7102], ["Sr", "4i", 0.208, 0, 0.2898], ["Sr", "4i", 0.4515, 0, 0.7124], ["Co", "2a", 0, 0, 0], ["Ru", "4i", 0.3337, 0, 0.0008], ["O", "4e", 0.25, 0.25, 0], ["O", "4i", 0.0559, 0, 0.3296], ["O", "4i", 0.2806, 0, 0.6825], ["O", "4i", 0.3858, 0, 0.3172], ["O", "8j", 0.0865, 0.2584, -0.0001]], "relaxed_in": "r²SCAN+U (U = 2.3 eV on Co)", "starting_structure": "a guess, made by putting other elements into another crystal's structure, and relaxing or resizing it with learned potentials"}, "values": {"has_imaginary_modes": false, "highest_frequency_cm-1": 784, "optical_frequencies_at_gamma_cm-1": [78, 81, 92, 100, 107, 109, 110, 114, 114, 121, 135, 139, 144, 147, 149, 153, 156, 156, 170, 171, 184, 197, 200, 201, 216, 221, 223, 237, 242, 243, 244, 256, 256, 263, 303, 310, 325, 331, 355, 361, 367, 370, 373, 385, 392, 394, 409, 423, 445, 460, 492, 518, 519, 563, 624, 632, 659, 693, 746, 773], "highest_longitudinal_frequency_at_gamma_cm-1": 784, "frequencies_at_zone_boundary_cm-1": {"q = (1, 0, 1/2)": [61, 79, 79, 81, 90, 90, 100, 104, 104, 105, 108, 116, 129, 130, 136, 140, 147, 150, 157, 163, 166, 167, 174, 176, 181, 185, 198, 204, 209, 215, 219, 241, 256, 256, 260, 284, 286, 290, 301, 329, 345, 354, 357, 365, 367, 377, 382, 402, 415, 422, 426, 438, 455, 516, 524, 554, 573, 584, 672, 685, 732, 742, 774], "q = (1, 0, 0)": [63, 64, 70, 70, 72, 95, 100, 104, 104, 107, 112, 114, 114, 122, 125, 137, 144, 145, 157, 164, 165, 168, 172, 187, 203, 205, 208, 209, 210, 219, 232, 234, 244, 255, 268, 277, 291, 297, 306, 331, 335, 356, 357, 368, 372, 376, 388, 391, 400, 424, 430, 451, 459, 500, 503, 549, 557, 584, 672, 685, 738, 743, 777], "q = (0, 0, 1/2)": [68, 71, 81, 82, 90, 90, 99, 102, 105, 111, 113, 122, 132, 137, 137, 140, 144, 152, 152, 163, 165, 168, 172, 177, 184, 190, 204, 207, 215, 224, 228, 234, 249, 250, 253, 254, 275, 298, 316, 324, 335, 352, 363, 370, 371, 373, 380, 390, 406, 424, 429, 454, 457, 507, 521, 603, 605, 623, 632, 659, 693, 746, 773], "q = (1/2, 1/2, 1/2)": [82, 82, 90, 96, 99, 105, 106, 109, 114, 120, 123, 126, 135, 140, 141, 142, 144, 150, 157, 168, 169, 173, 182, 185, 188, 199, 213, 218, 224, 231, 239, 253, 253, 257, 261, 263, 295, 306, 308, 315, 326, 348, 351, 367, 380, 393, 402, 406, 407, 411, 412, 440, 466, 514, 523, 531, 548, 605, 645, 697, 734, 747, 759], "q = (1/2, 1/2, 0)": [83, 87, 89, 89, 98, 100, 109, 109, 110, 115, 117, 123, 128, 130, 142, 144, 145, 157, 159, 160, 166, 177, 180, 187, 199, 216, 216, 232, 233, 236, 237, 248, 250, 261, 265, 269, 288, 304, 308, 316, 327, 348, 356, 366, 376, 385, 389, 399, 409, 413, 420, 458, 459, 497, 513, 528, 541, 605, 646, 697, 735, 748, 759]}, "dispersion_cm-1": {"(ζ, 0, 0)": {"ζ = 0": [0, 0, 0, 78, 81, 92, 100, 107, 109, 110, 114, 114, 122, 135, 143, 147, 149, 151, 156, 157, 167, 170, 173, 184, 200, 201, 201, 216, 221, 223, 237, 242, 243, 244, 256, 263, 273, 303, 318, 325, 331, 355, 361, 367, 373, 383, 386, 394, 399, 423, 427, 445, 465, 495, 518, 522, 563, 624, 632, 693, 722, 746, 782], "ζ = 1/2*": [37, 38, 65, 73, 79, 88, 98, 103, 107, 108, 113, 117, 119, 127, 135, 140, 144, 152, 158, 162, 166, 169, 173, 188, 194, 200, 203, 215, 221, 221, 233, 238, 243, 250, 266, 268, 281, 299, 314, 328, 333, 356, 359, 367, 373, 379, 386, 394, 398, 423, 429, 448, 463, 497, 508, 537, 561, 597, 658, 690, 728, 746, 780], "ζ = 1": [63, 64, 70, 70, 72, 95, 100, 104, 104, 107, 112, 114, 114, 122, 125, 137, 144, 145, 157, 164, 165, 168, 172, 187, 203, 205, 208, 209, 210, 219, 232, 234, 244, 255, 268, 277, 291, 297, 306, 331, 335, 356, 357, 368, 372, 376, 388, 391, 400, 424, 430, 451, 459, 500, 503, 549, 557, 584, 672, 685, 738, 743, 777]}, "(0, ζ, 0)": {"ζ = 0": [0, 0, 0, 78, 81, 99, 100, 109, 109, 110, 114, 114, 121, 139, 142, 144, 147, 150, 153, 157, 170, 171, 174, 184, 197, 200, 201, 221, 223, 224, 237, 242, 243, 256, 256, 263, 267, 306, 310, 325, 331, 355, 361, 369, 370, 385, 392, 394, 407, 409, 423, 445, 460, 492, 518, 519, 563, 624, 659, 687, 720, 746, 773], "ζ = 1/2*": [82, 85, 86, 90, 99, 102, 109, 110, 111, 115, 118, 119, 121, 135, 144, 145, 150, 154, 159, 160, 171, 174, 179, 183, 200, 215, 217, 232, 234, 236, 236, 243, 255, 261, 266, 270, 285, 298, 312, 319, 326, 349, 354, 366, 379, 383, 389, 400, 409, 413, 420, 458, 460, 496, 513, 528, 541, 602, 651, 693, 735, 747, 761], "ζ = 1": [63, 64, 70, 70, 72, 95, 100, 104, 104, 107, 112, 114, 114, 122, 125, 137, 144, 145, 157, 164, 165, 168, 172, 187, 203, 205, 208, 209, 210, 219, 232, 234, 244, 255, 268, 277, 291, 297, 306, 331, 335, 356, 357, 368, 372, 376, 388, 391, 400, 424, 430, 451, 459, 500, 503, 549, 557, 584, 672, 685, 738, 743, 777]}, "(0, 0, ζ)": {"ζ = 0": [0, 0, 0, 78, 81, 92, 100, 107, 109, 110, 114, 114, 121, 135, 139, 144, 147, 149, 153, 156, 157, 170, 175, 184, 200, 201, 214, 216, 222, 223, 237, 242, 243, 243, 256, 256, 263, 303, 310, 325, 331, 355, 361, 367, 371, 373, 386, 394, 405, 423, 434, 445, 469, 516, 518, 563, 622, 624, 632, 659, 693, 746, 774], "ζ = 1/4*": [43, 44, 79, 82, 82, 91, 101, 103, 105, 108, 112, 114, 122, 132, 139, 139, 143, 147, 155, 157, 163, 170, 183, 186, 190, 200, 204, 212, 221, 224, 228, 234, 248, 249, 253, 253, 272, 300, 314, 324, 334, 356, 359, 370, 373, 373, 375, 397, 403, 426, 433, 446, 467, 507, 523, 578, 620, 623, 632, 659, 693, 746, 773], "ζ = 1/2": [68, 71, 81, 82, 90, 90, 99, 102, 105, 111, 113, 122, 132, 137, 137, 140, 144, 152, 152, 163, 165, 168, 172, 177, 184, 190, 204, 207, 215, 224, 228, 234, 249, 250, 253, 254, 275, 298, 316, 324, 335, 352, 363, 370, 371, 373, 380, 390, 406, 424, 429, 454, 457, 507, 521, 603, 605, 623, 632, 659, 693, 746, 773]}}, "density_of_states": {"bin_width_cm-1": 40, "percent_of_modes": [0, 3, 15, 12, 10, 9, 7, 5, 6, 8, 5, 3, 3, 3, 1, 1, 2, 1, 3, 1]}, "mean_frequency_cm-1": 293, "mean_frequency_by_element_cm-1": {"Sr": 134, "Co": 233, "Ru": 273, "O": 380}, "debye_temperature_of_the_mean_frequency_K": 561, "widest_gap_cm-1": 20, "branch_groups": [{"branches": 53, "range_cm-1": [0, 470], "kinetic_energy_percent": {"O": 50, "Sr": 34, "Ru": 10}}, {"branches": 10, "range_cm-1": [490, 784], "kinetic_energy_percent": {"O": 93}}], "zero_point_energy_meV_per_atom": 54.4, "vibrational_free_energy_meV_per_atom": {"50 K": 54, "100 K": 52, "200 K": 40, "298 K": 20, "600 K": -82, "1000 K": -273}, "vibrational_entropy_J_per_K_mol_atoms": {"50 K": 1.7, "100 K": 6.5, "200 K": 16.2, "298 K": 23.8, "600 K": 39.5, "1000 K": 51.8}, "isochoric_heat_capacity_J_per_K_mol_atoms": {"50 K": 4.1, "100 K": 10.3, "200 K": 17.4, "298 K": 20.6, "600 K": 23.6, "1000 K": 24.4}, "isochoric_specific_heat_at_298_K_J_per_g_K": 0.442, "mean_on_site_force_constant_N_per_m": {"Sr": 108, "Co": 209, "Ru": 591, "O": 167}, "rms_displacement_along_one_axis_at_298_K_Å": {"Sr": 0.082, "Co": 0.065, "Ru": 0.056, "O": 0.094}, "rms_displacement_along_one_axis_at_0_K_Å": {"Sr": 0.04, "Co": 0.038, "Ru": 0.03, "O": 0.061}, "rms_displacement_by_axis_at_298_K_Å": {"Sr": {"a": 0.088, "b": 0.09, "c": 0.072}, "Co": {"a": 0.06, "b": 0.061, "c": 0.07}, "Ru": {"a": 0.053, "b": 0.053, "c": 0.059}, "O": {"a": 0.095, "b": 0.097, "c": 0.09}}}, "ground_state": {"method": "r²SCAN+U", "program": "dft", "energy_above_hull_meV_per_atom": 0, "magnetic_order": "antiferromagnetic"}, "notes_on_the_results": {"notes": ["The zone's boundary is listed only where a wave doubles the cell. The softest mode there has 49% of its kinetic energy on Sr, 40% on O and 11% on Ru. O moves furthest.", "The forces are those of its calculated antiferromagnetic order at 0 K.", "The remaining notes are on the crystal's structure and ground state.", "The crystal has moments on Ru, which has no U, and in our tests on such compounds the gap in r²SCAN+U was typically a third of HSE06's.", "The ground state leaves out spin–orbit coupling, which is strong on Ru, and can change or remove the moments, and with them the order and any gap."]}, "run_times": {"this_property": ["r²SCAN+U single point, 173 runs (spin-polarised): from 35 s (42 atoms, 36 k-points) to 6.9 min (84 atoms, 18 k-points) on 16 vCPUs, summing to 8.3 h.", "PBEsol+U single point, 4 runs (42 atoms, spin-polarised): from 14 s (24 k-points) to 50 s (120 k-points) on 16 vCPUs (AMD EPYC), summing to 1.9 min.", "PBEsol+U search for the lowest filling of the orbitals (42 atoms, 9 k-points, spin-polarised, light settings): 18 min on 4 vCPUs (AMD EPYC).", "PBEsol+U relaxation (42 atoms, 36 k-points, spin-polarised, 6 steps): 52 s on 16 vCPUs (AMD EPYC).", "PBEsol+U single point with band energies, 2 runs (42 atoms, 80 k-points, spin-polarised): 47 s (bands at 34 k-points) and 89 s (bands at 90 k-points) on 16 vCPUs (AMD EPYC).", "PBEsol+U DFPT permittivity and Born charges with their ground state (42 atoms, 36 k-points, further k-points of its own for the field's response, spin-polarised): 11 min on 16 vCPUs (Intel Xeon).", "phonopy, phonon spectrum and thermal properties from given force constants (21 atoms): 12 s on 4 vCPUs (Intel Xeon).", "phonopy, phonon density of states from given force constants (21 atoms): 11 s on 4 vCPUs (Intel Xeon).", "phonopy, phonon dispersion from given force constants (21 atoms): 2 s on 4 vCPUs (Intel Xeon).", "Together these used 139 vCPU-hours."]}}